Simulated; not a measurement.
{"formula": "Pt6InSb", "space_group": "P4/mmm", "property": "Bader charges", "method": {"name": "r²SCAN, with Bader's analysis of the density", "program": "our DFT code", "known_error": "In our tests on over 100 crystals, our DFT code's and VASP's mean charges of an element differed by 0.01 e in the median, and by about 0.3 e at most, in perchlorates, where our DFT code's match a calculation with all the electrons."}, "notes": ["A Bader charge is not an oxidation state: in a salt it's usually smaller, and in an alloy it also counts how the atoms share the space.", "Our own script averages the atoms' charges, and gives any maximum of the density on a bond between two like atoms of a non-metal or metalloid to those atoms.", "Electrons between the atoms, as in an electride, count as an atom's unless the density has a maximum there.", "The values leave out spin–orbit coupling."], "values": {"mean_charges_e": {"Pt": -0.37, "In": 1.13, "Sb": 1.1}, "mean_basin_volumes_Å3": {"Pt": 17.2, "In": 12.9, "Sb": 14.8}}, "structure": {"cell": {"a": 4.028, "c": 8.067}, "sites": [["Pt", "1a", 0, 0, 0], ["Pt", "1b", 0, 0, 0.5], ["Pt", "4i", 0, 0.5, 0.2502], ["In", "1c", 0.5, 0.5, 0], ["Sb", "1d", 0.5, 0.5, 0.5]], "relaxed_in": "r²SCAN", "starting_structure": "a calculated one from the Alexandria database"}, "ground_state": {"method": "r²SCAN", "program": "our DFT code", "energy_above_hull_meV_per_atom": 34, "magnetic_order": "none"}, "run_times": {"this_property": ["Our DFT code, r²SCAN single point with Bader charges (8 atoms, 648 k-points): 29 s on 4 vCPUs (AMD EPYC)."]}}